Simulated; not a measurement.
{"formula": "Ga4AsP3", "space_group": "P-43m", "property": "point defect", "of": {"defect": "P on As's site"}, "method": {"name": "HSE06 supercell at one k-point, with the atoms held where r²SCAN left them after a search in PBEsol, and corrected for its size", "program": "VASP 6.6.1, with our DFT code for the band gap and the permittivities, and pydefect 0.10.1 for the correction", "known_error": "This sort of defect wasn't checked systematically, but donors' levels deeper than 0.1 eV were 0.3 eV from measured ones on average, and anion vacancies' 0.5 eV."}, "notes": ["VASP then ran HSE06 on one of the defect's structures and on the perfect cell, with the atoms held. Those are the states that were stable in r²SCAN or might become so, and the hybrid hasn't tested any other charge. The valence-band top is the perfect cell's highest level, moved by r²SCAN's step from its k-point to the true top, and the gap of 1.9 eV is HSE06's by our DFT code.", "An electron that might trap itself beside it wasn't sought. Only the nearest neighbours are listed, so longer bonds may be left out.", "The remaining notes are on the crystal's structure and ground state.", "The gap in r²SCAN is typically 20 to 30% too narrow, by our tests."], "values": {"host_band_gap_eV": 1.94, "stable_charges": [0], "transition_levels": []}, "structure": {"cell": {"a": 5.505}, "sites": [["Ga", "4e", 0.2542, 0.2542, 0.2542], ["As", "1a", 0, 0, 0], ["P", "3c", 0, 0.5, 0.5]], "relaxed_in": "r²SCAN", "starting_structure": "an ordered model of a disordered alloy, made by putting other elements into a structure from the Materials Project or the Crystallography Open Database and relaxing it with the learned potential PET-OMat"}, "ground_state": {"method": "r²SCAN", "program": "our DFT code", "energy_above_hull_meV_per_atom": 6, "magnetic_order": "none"}, "notes_on_the_results": {"notes": ["Charges from +2 to −2 were calculated, in a supercell of 48 atoms whose images lie 9.5 Å apart. There, at one mean-value k-point, away from Γ, VASP relaxed 13 defect structures with PBEsol, and then, with r²SCAN, the best at each charge that the defect held. A relaxation stops, often at its first step in the second functional, once it is predicted to gain under 4 meV more in the first or 8 meV in the second, and that gain is counted. One that runs out of steps may have up to 50 meV left. The size correction (after Kumagai and Oba) uses a static permittivity of 11.8.", "The defect is neutral at every Fermi level, with no level found in the gap. No positive state was found to be stable in the gap. No negative state was found to be stable in the gap.", "Counting from the valence-band top, the study from r²SCAN's energies, in the same gap, has no level in the gap.", "At a charge of 0, it has 4 Ga at 2.36 Å, where As had 4 Ga at 2.42 Å."]}, "run_times": {"this_property": ["Our DFT code, r²SCAN single point (8 atoms, 54 k-points): 8 s on 4 vCPUs (AMD EPYC).", "Our DFT code, HSE06 single point with band energies (8 atoms, 54 k-points, bands at 1 k-point): 14 s on 16 vCPUs (AMD EPYC).", "Our DFT code, r²SCAN single point with band energies (8 atoms, 108 k-points, bands at 4 k-points): 9 s on 4 vCPUs (AMD EPYC).", "Our DFT code, r²SCAN DFPT Γ-point phonons, permittivity and Born charges with their ground state (8 atoms, 5×5×5 k-mesh, 7×7×7 k-mesh for the density and further k-points of its own for the field's response): 32 s on 16 vCPUs (AMD EPYC).", "pydefect, finite-size charge corrections, 13 runs: 2 to 3 s each on 4 vCPUs (AMD EPYC), summing to 27 s.", "Its runs, timed or not, include those on the perfect crystal, and the semilocal search for the defect's structures."]}}